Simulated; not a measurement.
{"formula": "TiMnPtAl", "space_group": "F-43m", "property": "lattice thermal conductivity", "of": {"temperature_K": 600}, "method": {"name": "the phonons' Boltzmann equation with three-phonon, four-phonon and isotope scattering, and wave-like tunnelling between branches, on forces from r²SCAN", "program": "The DFT code, phono3py 4.13 and FourPhonon 1.3, with our own scripts for the force constants", "known_error": "In our test of r²SCAN near 300 K on 44 crystals that are bonded in three dimensions, it lay typically 13% above single crystals' measured values and 50% above polycrystals', and one in ten was off by a factor of 2."}, "notes": ["The crystal is taken as perfectly ordered, and any mixing of its elements on one kind of site, as in a solid solution, would usually lower the conductivity, and greatly if their masses differ widely.", "The conductivity is a mean over directions, for the perfect lattice as it is at 0 K, whether or not that survives to this temperature.", "The force constants were fitted to the forces in 84 randomly displaced supercells, with Born charges found by perturbation theory with r²SCAN.", "The strongest bonds set the cubic forces' share, which says little of a loosely held atom.", "The carriers' medians are weighted by the heat that each mode carries, and that of the free path needn't be the product of the other two. These medians follow whichever modes still carry the heat, so more scattering can raise them.", "Branches are counted from the lowest at each wavevector.", "The phonons' mesh has 3,375 wavevectors, and a listed mode's share of the heat is that of all its equivalent wavevectors together. The modes nearest Γ also stand for the longer waves that the mesh misses, so their shares, and those of the lowest frequencies, depend on the mesh.", "Tunnelling between branches is in the conductivity, and is left out of the shares of the heat and of the medians.", "The grains' walls are taken to scatter every phonon.", "Wavevectors q are in the reciprocal axes of the conventional cell.", "The values leave out spin–orbit coupling.", "The remaining notes are on the crystal's structure and ground state.", "In an intermetallic compound, boride, carbide or silicide of a transition metal, the gap in r²SCAN can be too wide as well as too narrow."], "values": {"conductivity_W_per_m_K": 8.4, "isotopically_pure_conductivity_W_per_m_K": 8.5, "conductivity_in_100_nm_grains_W_per_m_K": 5.7, "frequency_below_which_heat_is_carried_in_100_nm_grains_cm-1": {"50%": 95, "90%": 287}, "percent_of_heat_by_the_lowest_three_branches_in_100_nm_grains": 76, "lattice_thermal_diffusivity_mm2_per_s": 2.8, "isochoric_heat_capacity_MJ_per_m3_K": 2.96, "heat_carriers": {"median_free_path_nm": 37, "median_speed_km_per_s": 3.0, "median_lifetime_ps": 10, "percent_of_heat_capacity_that_carries_half_the_heat": 1.2}, "frequency_below_which_heat_is_carried_cm-1": {"50%": 77, "90%": 271}, "percent_of_heat_by_frequency_cm-1": {"0 to 50": 26, "50 to 100": 40, "100 to 150": 17, "150 to 200": 0, "200 to 250": 4, "250 to 300": 8, "over 300": 4}, "percent_of_heat_by_branch": {"1": 27, "2": 25, "3": 32, "4": 1, "5": 1, "6": 2, "7 to 12": 13}, "modes_that_carry_the_most_heat": [{"branch": 3, "at": "q = (1/15, 1/15, 1/15)", "equivalent_wavevectors": 8, "frequency_cm-1": 39, "speed_km_per_s": 5.9, "lifetime_ps": 47, "percent_of_heat": 6.6}, {"branch": 3, "at": "q = (1/5, 1/15, 1/15)", "equivalent_wavevectors": 24, "frequency_cm-1": 71, "speed_km_per_s": 5.2, "lifetime_ps": 17, "percent_of_heat": 3.9}, {"branch": 3, "at": "q = (2/15, 0, 0)", "equivalent_wavevectors": 6, "frequency_cm-1": 43, "speed_km_per_s": 5.7, "lifetime_ps": 41, "percent_of_heat": 3.7}, {"branch": 3, "at": "q = (2/15, 2/15, 0)", "equivalent_wavevectors": 12, "frequency_cm-1": 62, "speed_km_per_s": 5.5, "lifetime_ps": 22, "percent_of_heat": 3.0}, {"branch": 1, "at": "q = (1/5, 1/15, 1/15)", "equivalent_wavevectors": 24, "frequency_cm-1": 42, "speed_km_per_s": 3.3, "lifetime_ps": 25, "percent_of_heat": 2.3}, {"branch": 2, "at": "q = (1/5, 1/15, 1/15)", "equivalent_wavevectors": 24, "frequency_cm-1": 43, "speed_km_per_s": 3.4, "lifetime_ps": 22, "percent_of_heat": 2.1}, {"branch": 1, "at": "q = (1/15, 1/15, 1/15)", "equivalent_wavevectors": 8, "frequency_cm-1": 22, "speed_km_per_s": 3.4, "lifetime_ps": 48, "percent_of_heat": 2.1}, {"branch": 2, "at": "q = (1/15, 1/15, 1/15)", "equivalent_wavevectors": 8, "frequency_cm-1": 22, "speed_km_per_s": 3.4, "lifetime_ps": 48, "percent_of_heat": 2.1}], "heat_capacity_weighted_anharmonic_linewidth_percent_of_frequency": 0.95, "cubic_forces_at_classical_thermal_displacements_percent_of_harmonic": 15, "four_phonon_percent_of_heat_carrying_phonons_scattering": 5, "tunnelling_percent_of_conductivity": 1}, "structure": {"cell": {"a": 6.014}, "sites": [["Ti", "4a", 0, 0, 0], ["Mn", "4c", 0.25, 0.25, 0.25], ["Pt", "4d", 0.75, 0.75, 0.75], ["Al", "4b", 0.5, 0.5, 0.5]], "relaxed_in": "r²SCAN", "starting_structure": "a calculated one from the Open Quantum Materials Database"}, "ground_state": {"method": "r²SCAN", "program": "dft", "energy_above_hull_meV_per_atom": 44, "magnetic_order": "none"}, "notes_on_the_results": {"notes": ["The conductivity would be 6% higher without four-phonon scattering, and 2% lower in the relaxation-time approximation.", "Our own correction for the longest sound waves, which phono3py's mesh samples poorly, gives 9% of the conductivity.", "By the fitted force constants, the lowest optical mode at Γ is 223 cm⁻¹, with 39% of its kinetic energy on Pt, 36% on Mn and 18% on Ti; and the lowest mode of the waves that double the cell, at L, is 111 cm⁻¹, moving the atoms mostly across the wavevector, with 89% of its kinetic energy on Pt. A mode can be low because its atoms are heavy, so these shares needn't show which atom is held most loosely.", "A separate calculation of its harmonic spectrum, by frozen waves, found no imaginary mode at its own wavevectors."]}, "run_times": {"this_property": ["Drawing of randomly displaced supercells: 1 s on 4 vCPUs (AMD EPYC).", "r²SCAN single point, 84 runs: from 10 s (16 atoms, 24 k-points) to 38 s (32 atoms, 18 k-points) on 4 vCPUs (AMD EPYC), summing to 31 min.", "r²SCAN single point, 4 runs (32 atoms): from 15 s (36 k-points) to 17 s (32 k-points) on 16 vCPUs (AMD EPYC), summing to 64 s.", "r²SCAN DFPT permittivity and Born charges with their ground state (4 atoms, 9×9×9 k-mesh, further k-points of its own for the field's response): 17 s on 4 vCPUs (AMD EPYC).", "phono3py and FourPhonon, phonon Boltzmann transport with three-phonon scattering and randomly sampled four-phonon processes, after a fit of force constants to given forces (4 atoms, 3,375 three-phonon q-points): 1.9 min on 16 vCPUs (AMD EPYC).", "Together these used 2.9 vCPU-hours."]}}